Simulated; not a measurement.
{"formula": "Sc6AuAl5", "space_group": "Cmmm", "property": "optical response and colour of a metal", "method": {"name": "r²SCAN", "program": "dft", "known_error": "In our tests on 21 metals, its reflectance near 633 nm missed the measured one by 4 percentage points in the median, but by 19 to 28 in copper, TiN and AuAl₂, and in an earlier test by 38 in VN."}, "notes": ["The spectrum is that of independent particles, without local fields or spin–orbit coupling. The free electrons' damping isn't calculated, but taken as 0.1 eV. The transitions between bands are smeared by 0.1 eV, and their lifetimes, which would smooth peaks and dips, are left out.", "A reflectance is a flat surface's at normal incidence, and the colour is that of its mirror reflection in daylight. They and ε are means over polarisations. The film is free-standing and has that mean ε, and the sunlight is AM1.5G. The sphere is far smaller than the wavelength, and a value for a range is a mean over photon energy.", "The lowest plasmon is taken as the first energy at which ε₁ rises through zero with an ε₂ under 2, or under 5 if that zero is sharp. The strongest peak of energy loss can lie far higher. Over 8 eV ε₁ often grazes zero, so the plasmon can be many eV wide, and another zero could have counted. Its energy hasn't been tested against measurement."], "structure": {"cell": {"a": 4.704, "b": 14.138, "c": 6.994}, "sites": [["Sc", "4k", 0, 0, 0.2486], ["Sc", "8n", 0, 0.3349, 0.2503], ["Au", "2b", 0.5, 0, 0], ["Al", "2c", 0.5, 0, 0.5], ["Al", "4i", 0, 0.1693, 0], ["Al", "4j", 0, 0.1681, 0.5]], "relaxed_in": "r²SCAN", "starting_structure": "a calculated one from the Alexandria database"}, "values": {"unscreened_plasma_energy_of_free_electrons_eV": 2.87, "least_unscreened_plasma_energy_over_polarisations_eV": 2.26, "polarisation_of_plasmon_and_onset": "along c", "lowest_plasmon_eV": 13.97, "interband_onset_eV": null, "reflectance_percent": {"450 nm": 51, "550 nm": 56, "633 nm": 58, "650 nm": 58}, "permittivity_at_633_nm": {"ε1": -1.7, "ε2": 24}, "interband_ε2": {"0.5 eV": 34, "0.75 eV": 24, "1 eV": 29, "1.25 eV": 28, "1.5 eV": 29, "2 eV": 23, "3 eV": 13, "5 eV": 6.6}, "plasmonic_quality_−ε1/ε2_at_633_nm": 0.07, "colour_CIELAB": {"L*": 79, "a*": 1, "b*": 5, "C*": 5}, "sunlight_absorbed_by_an_opaque_piece_percent": 44, "daylight_through_a_10_nm_film_percent": 23, "width_of_hyperbolic_range_eV": 0.0, "absorption_of_a_small_sphere_in_water_um2_per_um3": {"400 to 700 nm": 16, "700 to 1350 nm": 4.2}, "mean_interband_ε2_from_800_to_2500_nm": 28}, "ground_state": {"method": "r²SCAN", "program": "dft", "energy_above_hull_meV_per_atom": 41, "magnetic_order": "none"}, "notes_on_the_results": {"notes": ["The free electrons' plasma energy is 2.87 eV (2.9 along a, 2.3 along b and 3.3 along c). The plasmon is given for light polarised along c, where the crystal conducts best. That polarisation's ε₁ first rises through zero at 0.64 eV, but with an ε₂ of 28 that is too damped to count as a plasmon. The lowest zero that is sharp, or has little loss, is the plasmon at 13.97 eV.", "Up to 8 eV, the mean ε₂ of the transitions between bands has a local peak of 10 at 6.0 eV. For light polarised along c, the ε₂ of the transitions between bands is already over 1 at 0.3 eV, the lowest energy that is looked at, so no onset is given. A clear window, in which it stays under 1 just above the plasmon, is looked for only where the plasmon lies under 5 eV.", "At 633 nm, depending on the polarisation, it reflects 59% along a, 59% along b and 56% along c, a contrast of 4 points by the unrounded values.", "Between 0.5 and 5 eV, a small sphere of it in water absorbs with its most prominent peak at 4.60 eV, where its cross-section for each volume is 63 μm² per μm³ and ε is −1.1 + 5.9i for the polarisation that absorbs most. The sphere's plasmon needs ε₁ near −3.5 and a small ε₂.", "From 5.65 eV to 5.84 eV, ε₁ is negative for one polarisation and positive for another, and that is the widest of several such stretches. But to count as hyperbolic it has to be larger in size than ε₂ in both, and no such range is 0.05 eV wide. Within that stretch it comes nearest at 5.74 eV, where ε is −0.13 + 9.4i along a, −0.84 + 9.9i along b and 0.90 + 11i along c."]}, "run_times": {"this_property": ["r²SCAN single point with independent-particle optics (12 atoms, 270 k-points, 135-point k-mesh for the optics, 149 bands, k·p interpolation between the k-points): 89 s on 4 vCPUs (AMD EPYC)."]}}